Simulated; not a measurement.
{"formula": "Ti3TcRh2", "space_group": "P4/mmm", "property": "orbital make-up of the electronic states", "method": {"name": "r²SCAN, with Löwdin's projections of the states", "program": "our DFT code", "known_error": "In our tests on 61 crystals, our DFT code and VASP agreed within 0.05 eV on a centre and 1 point on a share nine times in ten, but another choice of orbitals often changes a share by 10 to 60% of itself, and typically moves a centre by 0.1 eV, or by 0.3 for an early metal's d and 0.7 for a metal's p."}, "notes": ["Our DFT code projects the states on free atoms' orbitals, made orthogonal by Löwdin's method, and our own script averages over energy, so counts and shares are approximate.", "A shell's centre is the mean energy of the middle 80% of its filled states, over all its element's atoms, and its marks are the means around their 10% and 90% points. Its count includes its share of the bonds, so a formally empty shell has one too.", "Energies are from the Fermi level, and states are counted down to −12 eV, or −17 for Ti 3d. A shell may have gaps between its marks, so its centre is a mean and needn't be a level. Weight in a distant band can pull a mark far out, and the centre too.", "Densities of states are of both spins, and are converged to about 5%, except beside narrow peaks and in dips. Those at the Fermi level are averaged over about 0.1 eV, so beside a steep edge they take in its tail.", "The rest of the states lies in shells that aren't named, such as most elements' outer s, or in no orbital, as between the atoms. Most metals' empty p shells aren't projected on, so their neighbours' counts and shares take in part of that weight."], "values": {"filled_shells": {"Ti 3d": {"electrons_per_atom": 2.8, "centre_eV": -2.69, "lower_mark_eV": -4.7, "upper_mark_eV": -0.7}, "Tc 4d": {"electrons_per_atom": 6.3, "centre_eV": -2.54, "lower_mark_eV": -4.2, "upper_mark_eV": -1.2}, "Rh 4d": {"electrons_per_atom": 8.3, "centre_eV": -3.59, "lower_mark_eV": -4.9, "upper_mark_eV": -1.9}}, "states_at_the_fermi_level_per_eV_per_atom": 0.59, "mean_states_per_eV_per_atom_in_ranges_from_the_fermi_level": {"−1.5 to 0 eV": 0.57, "−0.3 to 0 eV": 0.49, "0 to 0.3 eV": 0.82, "0 to 1.5 eV": 1.34}, "shares_at_the_fermi_level_percent": {"Ti 3d": 54, "Rh 4d": 30, "Tc 4d": 4, "the rest": 12}, "states_at_the_fermi_level_per_eV_per_atom_of_its_element": {"Ti 3d": 0.64, "Tc 4d": 0.13, "Rh 4d": 0.54}}, "structure": {"cell": {"a": 3.106, "c": 9.161}, "sites": [["Ti", "1a", 0, 0, 0], ["Ti", "2g", 0, 0, 0.3397], ["Tc", "1d", 0.5, 0.5, 0.5], ["Rh", "2h", 0.5, 0.5, 0.1624]], "relaxed_in": "r²SCAN", "starting_structure": "a calculated one from the Open Quantum Materials Database"}, "ground_state": {"method": "r²SCAN", "program": "our DFT code", "energy_above_hull_meV_per_atom": 5, "magnetic_order": "none"}, "notes_on_the_results": {"notes": ["Within 1.5 eV of the Fermi level the density of states, per eV and atom and averaged over about 0.1 eV, is highest (1.68) at +1.05 eV. Within 1.5 eV of the Fermi level it is lowest (0.29) at −0.45 eV."]}, "run_times": {"this_property": ["Our DFT code, r²SCAN single point with density of states (6 atoms, 484 k-points, 3,087-point k-mesh for the density of states): 59 s on 4 vCPUs (Intel Xeon)."]}}